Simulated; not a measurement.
{"formula": "SbAsTeSe2", "space_group": "R3m", "property": "band gap", "method": {"name": "HSE06, without phonons or spin–orbit coupling, but for the values that name the coupling", "program": "dft"}, "notes": ["The change that spin–orbit coupling makes to the gap is from HSE06 made self-consistent with it.", "In our tests on 16 gaps under 4 eV, HSE06 with the coupling was 0.2 eV narrower than measured on average, and it can be 1 eV narrower in an ionic crystal.", "The remaining notes are on the crystal's structure and ground state.", "The ground state's two gaps alone don't show whether spin–orbit coupling has inverted the bands."], "caution": "Some of these results are doubtful; see the notes after them.", "structure": {"cell": {"a": 3.994, "c": 29.117}, "sites": [["Sb", "3a", 0, 0, 0], ["As", "3a", 0, 0, 0.2115], ["Te", "3a", 0, 0, 0.8235], ["Se", "3a", 0, 0, 0.3875], ["Se", "3a", 0, 0, 0.6035]], "relaxed_in": "r²SCAN+rVV10", "starting_structure": "a calculated one, made by putting other elements into a structure from the Materials Project or the Crystallography Open Database and relaxing it with the learned potential PET-OMat"}, "values": {"band_gap_eV": 0.48, "gap_type": "direct", "valence_top_at": "Γ", "conduction_bottom_at": "Γ", "least_direct_gap_eV": 0.48, "band_gap_with_spin_orbit_eV": 0.32, "least_direct_gap_with_spin_orbit_eV": 0.32}, "ground_state": {"method": "r²SCAN+rVV10", "program": "dft", "energy_above_hull_meV_per_atom": 6, "band_gap_eV": 0.28, "band_gap_with_spin_orbit_eV": 0.15, "magnetic_order": "none"}, "notes_on_the_results": {"notes": ["In so narrow a gap the coupling may have inverted the bands, which this calculation doesn't check."], "on_the_method": {"known_error": "In our tests on 27 semiconductors to which it gave under 1 eV, HSE06 missed the measured gap by 0.2 eV on average."}}, "run_times": {"this_property": ["HSE06 single point with band energies, 2 runs (5 atoms, 121 k-points): 25 s (bands at 3 k-points) and 36 s (bands at 8 k-points) on 16 vCPUs (AMD EPYC).", "HSE06+SOC single point with band energies, 4 runs (5 atoms, 121 k-points): from 3.1 min (bands at 1 k-point) to 4.4 min (bands at 11 k-points) on 16 vCPUs (AMD EPYC), summing to 16 min.", "Together these used 4.6 vCPU-hours."]}}